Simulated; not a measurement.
{"formula": "SrHfN2", "space_group": "P4/nmm", "property": "large polarons", "method": {"name": "r²SCAN, by Fröhlich's model and Feynman's solution of it, from the band masses, the Born charges and the vibrations at Γ", "program": "dft", "known_error": "In our tests on six simple semiconductors and halides, the electrons' coupling lay within 20% of the value that follows from measurements in five (listed by Devreese, arXiv:cond-mat/0004497) and was half of it in CuCl (whose measured phonon we took from memory), and holes, edges of d or f bands and compounds of Pb, Bi or Po weren't tested."}, "notes": ["Spin–orbit coupling is left out. Where an edge is made of the levels of Hf, other than s levels, it can change that carrier's mass severalfold, and the other values change with the mass.", "Masses are in electron masses, at the polar phonons' energy from each band edge, and α is the Fröhlich coupling. The model leaves out short-range forces, which can trap a carrier whatever its α.", "The remaining notes are on the crystal's structure and ground state.", "The gap in r²SCAN is typically 20 to 30% too narrow, by our tests."], "structure": {"origin_choice": 2, "cell": {"a": 4.027, "c": 8.218}, "sites": [["Sr", "2c", 0.25, 0.25, 0.3574], ["Hf", "2c", 0.25, 0.25, 0.9072], ["N", "2a", 0.75, 0.25, 0], ["N", "2c", 0.25, 0.25, 0.6651]], "relaxed_in": "r²SCAN", "starting_structure": "a calculated one from the Open Quantum Materials Database"}, "values": {"electron_frohlich_coupling": 1.5, "electron_polaron_binding_meV": 77, "electron_polaron_mass_m_e": 0.54, "hole_frohlich_coupling": 2.07, "hole_polaron_binding_meV": 106, "hole_polaron_mass_m_e": 1.1, "mean_longitudinal_polar_phonon_meV": 49}, "ground_state": {"method": "r²SCAN", "program": "dft", "energy_above_hull_meV_per_atom": 0, "magnetic_order": "none"}, "notes_on_the_results": {"notes": ["ε∞ is 5.98 and ε₀ is 23.2, and 1/ε∞ − 1/ε₀, as a mean over directions, is 0.123. The longitudinal polar modes that screen most lie between 13 and 93 meV. One mean stands for them only roughly.", "Electrons, at Γ: the conductivity mass is 0.35, and α uses ⟨√m⟩² = 0.53. Summed over the polar modes, α is 1.50, and with a mean phonon of 50 meV the length √(ħ/2mω) is 12.0 Å. The polaron is bound by 76.6 meV, and its mass is 0.54. With the band's anisotropy, the coupling adds to the polaron's mass, to first order, as α = 2.20 would in a round band. By direction and band, the masses run from about 0.23 to 79 or more, so one mass stands for them only roughly. Many carriers would lie further from the edge than the band was followed, so the conductivity mass and the polaron's mass are rough. At 0.38 Å⁻¹ from this edge the band is still within 0.01 eV of it, so these carriers' values are rough.", "Holes, at Γ: the conductivity mass is 0.67, and α uses ⟨√m⟩² = 0.96, over 2 bands. Summed over the polar modes, α is 2.07, and with a mean phonon of 50 meV the length √(ħ/2mω) is 9.0 Å. The polaron is bound by 106 meV, and its mass is 1.1. With the band's anisotropy, the coupling adds to the polaron's mass, to first order, as α = 2.65 would in a round band. The bands' mixing, which is left out, would make the polaron heavier. By direction and band, the masses run from about 0.27 to 13 or more, so one mass stands for them only roughly.", "Each band within 0.12 eV of an edge is calculated out to 0.4 Å⁻¹ from it, and interpolated smoothly between the calculated directions. The conductivity mass is from the carriers' mean squared speed in those bands, by Boltzmann's weights. Their kT is set to two fifths of the phonons' energy, so that a parabolic band's current would be carried at that energy.", "For the coupling and the range of masses, a band is taken as a parabola in each direction, which understates α and the polaron's mass where it flattens further out. Where it doesn't reach the phonons' energy, the parabola is fitted where it comes nearest to that, and is rough. In the coupling, a split-off band counts by its Boltzmann factor at 300 K, or is left out if it's over 0.04 eV away and flat in some direction. A polaron's mass is the conductivity mass times the factor that Feynman's whole solution gives for the ellipsoid that best fits its band."]}, "run_times": {"this_property": ["r²SCAN DFPT Γ-point phonons, permittivity and Born charges with their ground state (8 atoms, 128 k-points, further k-points of its own for the field's response): 2.0 min on 16 vCPUs (Intel Xeon).", "r²SCAN single point with band energies (8 atoms, 64 k-points, bands at 49 k-points): 17 s on 4 vCPUs (Intel Xeon).", "r²SCAN single point with band energies (8 atoms, 64 k-points, bands at 274 k-points): 25 s on 4 vCPUs (Intel Xeon).", "Together these used 35 vCPU-minutes."]}}